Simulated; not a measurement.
{"formula": "VPt9Al2", "space_group": "P4/mmm", "property": "Bader charges", "method": {"name": "r²SCAN, with Bader's analysis of the density", "program": "our DFT code", "known_error": "In our tests on over 100 crystals, our DFT code's and VASP's mean charges of an element differed by 0.01 e in the median, and by about 0.3 e at most, in perchlorates, where our DFT code's match a calculation with all the electrons."}, "notes": ["Sites are numbered by element in the order of the structure's list, and are given only where an element's atoms differ by 0.05 e or more.", "A Bader charge is not an oxidation state: in a salt it's usually smaller, and in an alloy it also counts how the atoms share the space.", "Our own script averages the atoms' charges, and gives any maximum of the density on a bond between two like atoms of a non-metal or metalloid to those atoms.", "Electrons between the atoms, as in an electride, count as an atom's unless the density has a maximum there.", "The values leave out spin–orbit coupling.", "The remaining notes are on the crystal's structure and ground state.", "A non-collinear magnetic order, of which none was calculated, may be lower.", "r²SCAN can give a metal moments that are too large, or that the real one lacks, and can choose the wrong order."], "caution": "The crystal's structure or ground state is in some doubt; see the notes after the results.", "structure": {"cell": {"a": 3.89, "c": 11.676}, "sites": [["V", "1a", 0, 0, 0], ["Pt", "1c", 0.5, 0.5, 0], ["Pt", "2e", 0, 0.5, 0.5], ["Pt", "2h", 0.5, 0.5, 0.3328], ["Pt", "4i", 0, 0.5, 0.1649], ["Al", "2g", 0, 0, 0.3364]], "relaxed_in": "r²SCAN", "starting_structure": "a calculated one, made by putting other elements into a structure from the Materials Project or the Crystallography Open Database and relaxing it with the learned potential PET-OMat"}, "values": {"mean_charges_e": {"V": 1.44, "Pt": -0.64, "Al": 2.15}, "charges_of_unlike_sites_e": {"Pt1": -0.45, "Pt2": -0.76, "Pt3": -0.75, "Pt4": -0.57}, "mean_basin_volumes_Å3": {"V": 9.0, "Pt": 17.5, "Al": 5.3}}, "ground_state": {"method": "r²SCAN", "program": "our DFT code", "energy_above_hull_meV_per_atom": 0, "magnetic_order": "ferromagnetic", "kind_of_order_is_decided_in_this_method": false}, "notes_on_the_results": {"notes": ["The remaining notes are on the crystal's structure and ground state.", "The magnetic order is undecided, since the lowest states are too close to rank with confidence."]}, "run_times": {"this_property": ["Our DFT code, r²SCAN single point with Bader charges, 2 runs (12 atoms, 1,024 k-points, spin-polarised): 61 s to 2.1 min each on 16 vCPUs (AMD EPYC)."]}}